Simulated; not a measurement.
{"formula": "Sr2InTaO6", "space_group": "I4/m", "property": "point defect", "of": {"defect": "Li on Sr's site"}, "method": {"name": "r²SCAN supercell at one k-point, searched from several starting structures in PBEsol, relaxed in VASP, given its energies by single points in our DFT code, corrected for its size, and set against HSE06's band edges", "program": "VASP 6.6.1 for the supercells' structures, with our DFT code for their energies, our DFT code for the band edges and the permittivity, and pydefect 0.10.1 for the correction", "known_error": "Twenty-four acceptors' levels were 0.26 eV from measured ones on average, and mostly too deep, and localised holes were up to 0.8 eV too deep; formation energies were 0.5 eV off for Schottky and Frenkel pairs, nearly all in halides, and a like calculation of neutral oxygen vacancies was 0.8 eV off. All those tests but the oxygen vacancies' had VASP's energies for the supercells, and not our DFT code's. The cells weren't relaxed again in our DFT code, which would usually change the energies only slightly. A capture's relaxation and emission peak are more sensitive to that."}, "notes": ["Charges from +3 to −1 were calculated, in a supercell of 60 atoms whose images lie 9.9 Å apart. There, at one mean-value k-point, away from Γ, VASP relaxed 15 defect structures with PBEsol, and then, with r²SCAN, the best at each charge that the defect held. A relaxation stops, often at its first step in the second functional, once it is predicted to gain under 4 meV more in the first or 8 meV in the second, and that gain is counted. One that runs out of steps may have up to 50 meV left. The size correction (after Kumagai and Oba) uses a static permittivity of 20 to 28 by axis.", "Its structure at a charge of +1 isn't described here, and may differ by bonds that are broken or made. Only the nearest neighbours are listed, so longer bonds may be left out. In such a compound of Ta, HSE06's gap may be too wide as well as too narrow, and the levels' depths err with it. The edges' error also passes into the formation energies of charged states, and of those with a shallow or localised carrier.", "The remaining notes are on the crystal's structure and ground state.", "A real form can lie above another if it is made at high pressure or temperature. DFT can also misrank two forms, as r²SCAN puts rutile above anatase, and hcp Co above bcc.", "In a wide-gap oxide of Ti, V, Nb, Ta, Mo or W, the gap in r²SCAN is typically 0 to 15% below the measured edge of absorption, by our tests."], "caution": "Some of these results are doubtful; see the notes after them.", "structure": {"cell": {"a": 5.707, "c": 8.248}, "sites": [["Sr", "4d", 0, 0.5, 0.25], ["In", "2a", 0, 0, 0], ["Ta", "2b", 0, 0, 0.5], ["O", "4e", 0, 0, 0.2596], ["O", "8h", 0.2063, 0.3144, 0]], "relaxed_in": "r²SCAN", "starting_structure": "a calculated one from the Materials Project"}, "values": {"host_band_gap_eV": 5.9, "stable_charges": null, "transition_levels": [{"charges": "+2/+1", "above_valence_band_eV": null, "below_conduction_band_eV": null}, {"charges": "+1/0", "above_valence_band_eV": null, "below_conduction_band_eV": null}, {"charges": "0/-1", "above_valence_band_eV": null, "below_conduction_band_eV": null}], "formation_energy_with_fermi_level_at_valence_band_top_eV": {"+2": null, "+1": null, "0": 2.3, "-1": 3.34}, "formation_energy_with_fermi_level_in_mid_gap_eV": 0.39, "growth_for_these_energies": {"favours_the_defect": "most", "chemical_potentials_from_elements_at_0_K_eV": {"Li": -2.82, "Sr": -5.65}, "in_equilibrium_with": ["O₂ gas at 1000 K and 1 bar", "solid In₂O₃ from the Materials Project", "solid Li₃TaO₄ from the Materials Project", "solid Sr₂Ta₂O₇ from the Materials Project"]}, "unpaired_electrons": {"+2": null, "+1": 0, "0": 1, "-1": 0}, "capture_of_a_carrier": {"charge_before": 0, "captures": "electron", "zero_phonon_line_eV": 4.86, "relaxation_energy_eV": 1.25, "mean_phonon_energy_meV": 51, "huang_rhys_factor": 24.5, "classical_barrier_to_nonradiative_capture_eV": 2.6, "emission_peak_if_radiative_eV": 3.61, "emission_width_at_300_K_eV": 0.68}}, "ground_state": {"method": "r²SCAN", "program": "our DFT code", "energy_above_hull_meV_per_atom": 7, "magnetic_order": "none"}, "notes_on_the_results": {"notes": ["The perfect crystal gains by a distortion that a defect or a carrier set off in another calculation, so it is probably unstable at 0 K, and these numbers are for the undistorted form.", "Aligned by the mean electrostatic potential, HSE06's valence-band top lies 0.75 eV below r²SCAN's, and its conduction-band bottom 0.31 eV above r²SCAN's, whose gap is 4.84 eV with the supercell's settings. These values leave out spin–orbit coupling, which narrows the ground state's gap by 0.04 eV. Unless it is said below, a deep level stays put while those edges move, so its depth changes by that edge's shift.", "The formation energies and levels are from single points in our DFT code with r²SCAN, at the same k-point, on the structures that VASP relaxed: the perfect cell's and the defect's at charges of +2, +1 and −1, and also as the trapped hole distorts it. The elements' energies are our DFT code's too, as the chemical potentials are. The structures, the spins, the orbitals that decide which states count and the relaxation that follows a capture are VASP's. So are r²SCAN's own gap and band edges above, and the energy by which the perfect crystal traps a carrier, which therefore compares only roughly with the energies here.", "At the level (0/−1) the hole is localised on a single O (one with 1 In, 3 Sr and 1 Ta neighbours). Its energy is taken from the orbital that it empties, in the distorted cell with that orbital filled, since r²SCAN would spread it out, and moves with the valence-band top from r²SCAN to HSE06.", "At a charge of −1, it has 4 O at 1.96 to 2.85 Å, where Sr had 8 O at 2.60 to 2.85 Å (of which 4 O are now 3.04 to 3.75 Å away), and lies 0.7 Å off the site. At a charge of +2, with one unpaired electron and 84% of the atoms' spin on two O, it has 5 O at 1.91 to 2.79 Å, where Sr had 8 O at 2.60 to 2.85 Å (of which 3 O are now 3.13 to 3.54 Å away), and lies 0.9 Å off the site, and one O atom has moved 1.7 Å towards the defect's site, and two O have formed a bond of 1.38 Å. At a charge of 0 the defect has the localised hole. 73% of its orbital is on one O, with 11% on another O nearby. The first O's bond to Ta, of 1.93 Å, lengthens by 0.19 Å, its bond to In, of 2.13 Å, lengthens by 0.04 Å, and its 3 bonds to Sr, of 2.77 to 3.22 Å, change by between −0.03 and +0.09 Å. Farther out, one Li at 3.10 Å moves most, by 0.58 Å.", "At a charge of 0 the defect can capture an electron from the conduction-band bottom, which frees 4.86 eV. The atoms then move, by 4.2 amu^½ Å in mass-weighted distance, and give 1.25 eV to phonons, so the emission peaks at 3.61 eV. Of that relaxation, 0.46 eV is the correction for the cell's size, mostly for the ions' polarisation beyond it. The motion and its forces are only those within the cell. By the forces that set off that motion, the phonons' mean energy is 51 meV, and so the Huang–Rhys factor is 25. That makes the band 0.59 eV wide at half its height in the cold, and 0.68 eV at 300 K. The two states' parabolas cross 2.6 eV up, which is the classical barrier to capture without light. Any error in HSE06's gap passes into these energies. Stiff modes rule the phonons' mean energy, so the Huang–Rhys factor is a lower bound. The electron is taken from its band's edge, though by this method it first traps itself in this crystal, by 0.48 eV, which would lower the zero-phonon line by as much. In our tests in GaN, this method's emission peaks were 0.15 to 0.9 eV too low.", "The closed shell at a charge of +1 came out unstable beside a stable open one, from whose structure it wasn't started. So a lower form or spin of it may have been missed, and its energy and levels aren't settled. By this method a hole also traps itself in the perfect crystal, by 0.67 eV, so no more than the rest of its depth binds it to the defect.", "These numbers aren't settled, and are only for information. With the Fermi level at the valence-band top, the formation energy came out at 1.66 eV at a charge of +1.", "O₂ is taken as no richer than at 1000 K and 1 bar, and all else is at 0 K. With the Fermi level less than 2.56 eV below the conduction-band bottom its energy is below zero, so it would form until it had pushed the Fermi level back.", "With two or more holes, this defect may have a lower structure than the search found, since two O atoms can then bond, and not every pair was tried. So the values that this is likeliest to change aren't given, and the others are for the structures that were found.", "At one or more charges, the potentials at the distant atoms, on which the correction for the supercell's size is aligned, disagree among themselves. So that correction is unusually uncertain there, and the values that it's likeliest to spoil aren't given.", "The remaining notes are on the crystal's structure and ground state.", "The crystal lies 7 meV per atom above another structure of this formula, a measured one (COD 1544359) in space group P2_1/c."]}, "run_times": {"this_property": ["Our DFT code, HSE06 single point with band energies (10 atoms, 4×4×4 k-mesh, bands at 3 k-points): 43 s on 16 vCPUs (AMD EPYC).", "Our DFT code, r²SCAN single point with band energies (10 atoms, 5×5×5 k-mesh, bands at 4 k-points): 7 s on 4 vCPUs (AMD EPYC).", "Our DFT code, r²SCAN DFPT Γ-point phonons, permittivity and Born charges with their ground state (10 atoms, 4×4×4 k-mesh, further k-points of its own for the field's response): 16 s on 16 vCPUs (AMD EPYC).", "pydefect, finite-size charge corrections, 27 runs: 2 to 4 s each on 4 vCPUs, summing to 84 s.", "Our DFT code, r²SCAN single point, 5 runs (60 atoms, 1 k-point): from 14 s (charged cell) to 30 s (spin-polarised, charged cell) on 4 vCPUs (Intel Xeon), summing to 90 s.", "Our DFT code, r²SCAN single point with band energies (10 atoms, 5×5×5 k-mesh, bands at 16 k-points): 8 s on 4 vCPUs (Intel Xeon).", "Its runs, timed or not, include those on the perfect crystal, and any on an element, but not those behind its hull of competing phases."]}}